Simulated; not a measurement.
{"formula": "SrNiRuP2", "space_group": "I-4m2", "property": "optical response and colour of a metal", "method": {"name": "r²SCAN", "program": "dft", "known_error": "In our tests on 21 metals, its reflectance near 633 nm missed the measured one by 4 percentage points in the median, but by 19 to 28 in copper, TiN and AuAl₂, and in an earlier test by 38 in VN."}, "notes": ["The spectrum is that of independent particles, without local fields or spin–orbit coupling. The free electrons' damping isn't calculated, but taken as 0.1 eV. The transitions between bands are smeared by 0.1 eV, and their lifetimes, which would smooth peaks and dips, are left out.", "A reflectance is a flat surface's at normal incidence, and the colour is that of its mirror reflection in daylight. They and ε are means over polarisations. The film is free-standing and has that mean ε, and the sunlight is AM1.5G. The sphere is far smaller than the wavelength, and a value for a range is a mean over photon energy.", "These are the figures of the magnetic order that is given, and can change much with that order. The plasma energy and colour can be far off if the moments are false.", "The lowest plasmon is taken as the first energy at which ε₁ rises through zero with an ε₂ under 2, or under 5 if that zero is sharp. The strongest peak of energy loss can lie far higher. Over 8 eV ε₁ often grazes zero, so the plasmon can be many eV wide, and another zero could have counted. Its energy hasn't been tested against measurement."], "caution": "The crystal's structure or ground state is in some doubt; see the notes after the results.", "structure": {"cell": {"a": 3.858, "c": 11.897}, "sites": [["Sr", "2a", 0, 0, 0], ["Ni", "2c", 0, 0.5, 0.25], ["Ru", "2d", 0, 0.5, 0.75], ["P", "4e", 0, 0, 0.3533]], "relaxed_in": "r²SCAN", "starting_structure": "a calculated one from the Alexandria database"}, "values": {"unscreened_plasma_energy_of_free_electrons_eV": 3.98, "least_unscreened_plasma_energy_over_polarisations_eV": 2.91, "polarisation_of_plasmon_and_onset": "across c", "lowest_plasmon_eV": 16.52, "interband_onset_eV": null, "reflectance_percent": {"450 nm": 37, "550 nm": 41, "633 nm": 46, "650 nm": 47}, "permittivity_at_633_nm": {"ε1": 0.11, "ε2": 12}, "interband_ε2": {"0.5 eV": 38, "0.75 eV": 30, "1 eV": 18, "1.25 eV": 17, "1.5 eV": 13, "2 eV": 12, "3 eV": 8.3, "5 eV": 6.9}, "colour_CIELAB": {"L*": 71, "a*": 2, "b*": 7, "C*": 7}, "sunlight_absorbed_by_an_opaque_piece_percent": 50, "daylight_through_a_10_nm_film_percent": 38, "width_of_hyperbolic_range_eV": 0.0, "absorption_of_a_small_sphere_in_water_um2_per_um3": {"400 to 700 nm": 21, "700 to 1350 nm": 9.0}, "mean_interband_ε2_from_800_to_2500_nm": 23}, "ground_state": {"method": "r²SCAN", "program": "dft", "energy_above_hull_meV_per_atom": 44, "magnetic_order": "ferromagnetic", "kind_of_order_is_decided_in_this_method": false}, "notes_on_the_results": {"notes": ["The free electrons' plasma energy is 3.98 eV (4.4 across c and 2.9 along c). The plasmon is given for light polarised across c, where the crystal conducts best. That polarisation's ε₁ first rises through zero at 1.54 eV, but with an ε₂ of 15 that is too damped to count as a plasmon. The lowest zero that is sharp, or has little loss, is the plasmon at 16.52 eV.", "Up to 8 eV, the mean ε₂ of the transitions between bands has a local peak of 7.5 at 5.4 eV. For light polarised across c, the ε₂ of the transitions between bands is already over 1 at 0.3 eV, the lowest energy that is looked at, so no onset is given. A clear window, in which it stays under 1 just above the plasmon, is looked for only where the plasmon lies under 5 eV.", "At 633 nm, by axis, ε is 1.1 + 15i across c and −1.9 + 8.0i along c. Depending on the polarisation, it reflects 47% across c and 44% along c, a contrast of 3 points.", "The absorption of a small sphere of it in water has no strong, clear peak between 0.5 and 5 eV, but rises to 50 μm² per μm³ by 5 eV. The sphere's plasmon needs ε₁ near −3.5 and a small ε₂.", "From 6.32 eV to 7.25 eV, ε₁ is negative for one polarisation and positive for another, and that is the widest of several such stretches. But to count as hyperbolic it has to be larger in size than ε₂ in both, and no such range is 0.05 eV wide. Within that stretch it comes nearest at 6.69 eV, where ε is 0.52 + 4.1i across c and −0.80 + 5.9i along c.", "The remaining notes are on the crystal's structure and ground state.", "The magnetic order is undecided, since the lowest states are too close to rank with confidence. DFT often gives a metal weak moments that the real one lacks, so this one's may not be real."]}, "run_times": {"this_property": ["r²SCAN single point with independent-particle optics (5 atoms, 972 k-points, 486-point k-mesh for the optics, 71 bands, k·p interpolation between the k-points, spin-polarised): 83 s on 4 vCPUs (AMD EPYC)."]}}